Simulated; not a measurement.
{"formula": "YIr4Si2", "space_group": "P4_2/mnm", "property": "relaxed structure and formation energy", "method": {"name": "r²SCAN", "program": "our DFT code", "known_error": "On alloys and other crystals with few anions or none in our tests, it missed measured formation enthalpies by 0.05 eV per atom and volumes by 1.5% on average. Its competing phases and elements may have used any of our builds. Put on one zero, their energies agreed within 0.13 meV per atom in nine of ten, but about one magnetic run in fifty ended in another state."}, "notes": ["A learned potential took the relaxation's first steps, and DFT finished it. No distortion of lower symmetry was looked for, except any that an order of spins or orbitals brings, so the crystal may be unstable against one.", "The values with spin–orbit coupling rest on a further run, with no atom moved. All the others leave it out. In our tests on six compounds, our DFT code and VASP differed by 0.01 eV per atom on average in the coupling's effect on the formation energy.", "The hull is built from a list of measured and predicted phases of these elements, in the same method. Most of those were relaxed by a learned potential and then loosely by DFT, which in a few left the potential's cell as it was.", "In our tests the cohesive energies of 22 transition metals missed by 0.4 eV per atom on average, and a compound carries its elements' errors in proportion.", "The states at the Fermi level are averaged over about 0.1 eV.", "The formation energy is relative to hcp Y (ferromagnetic in r²SCAN, unlike the real metal; the moments lower that metal by about 40 meV per Y atom), fcc Ir and diamond Si.", "Our list of phases has no other structure of this formula, so none was compared."], "values": {"formation_energy_eV_per_atom": -0.86, "energy_above_hull_meV_per_atom": 93, "cohesive_energy_eV_per_atom": 6.85, "band_gap_eV": 0.0, "states_at_fermi_level_per_eV_per_atom": 0.45, "unenhanced_sommerfeld_coefficient_mJ_per_K2_per_mol_of_atoms": 1.07, "density_g_per_cm3": 13.86, "volume_Å3_per_atom": 15.64, "magnetic_order": "none", "formation_energy_with_spin_orbit_eV_per_atom": -0.847, "band_gap_with_spin_orbit_eV": 0.0, "states_at_fermi_level_with_spin_orbit_per_eV_per_atom": 0.45, "dimensions_of_bonding": 3, "is_polar": false, "nearest_neighbours_Å": {"Ir–Si": 2.42, "Y–Si": 2.91}, "neighbours": {"Y": "6 Si (2 at 2.91 and 4 at 3.11 Å) and 12 Ir (8 at 3.21 and 4 at 3.48 Å)", "Ir": "3 Si (1 at 2.42 and 2 at 2.47 Å), 6 Ir (4 at 2.73, 1 at 2.77 and 1 at 2.78 Å) and 3 Y (2 at 3.21 and 1 at 3.48 Å)", "Si": "6 Ir (2 at 2.42 and 4 at 2.47 Å) and 3 Y (1 at 2.91 and 2 at 3.11 Å)"}, "shortest_distances_of_other_pairs_Å": {"Y–Y": 3.81, "Si–Si": 3.81}, "lowest_mixture_of_other_formulas": [{"formula": "Y5Ir19Si12", "space_group": "P-62m", "share_of_atoms": 0.857, "formation_energy_eV_per_atom": -1.039, "structure_is_by_analogy": true}, {"formula": "YIr2", "space_group": "Fd-3m", "share_of_atoms": 0.071, "formation_energy_eV_per_atom": -0.872, "structure_is_from": "the Materials Project"}, {"formula": "Ir", "share_of_atoms": 0.071}], "energy_above_that_mixture_meV_per_atom": 93}, "structure": {"cell": {"a": 7.577, "c": 3.813}, "sites": [["Y", "2a", 0, 0, 0], ["Ir", "8i", 0.1676, 0.5729, 0], ["Si", "4f", 0.2713, 0.2713, 0]], "relaxed_in": "r²SCAN", "before_relaxation": {"source": "a calculated one from the Open Quantum Materials Database", "space_group": "P4_2/mnm", "cell": {"a": 7.614, "c": 3.849}, "sites": [["Y", "2a", 0, 0, 0], ["Ir", "8i", 0.1667, 0.5741, 0], ["Si", "4f", 0.2716, 0.2716, 0]]}}, "notes_on_the_results": {"notes": ["No lower state came from starting with parallel spins."]}, "run_times": {"relaxation_and_ground_state": ["The learned potential PET-MAD, first guess at the structure, which DFT may not use (14 atoms): 11 s on 4 vCPUs (Intel Xeon).", "Our DFT code, r²SCAN single point, 5 runs (14 atoms): from 6 s (160 k-points, light settings) to 19 s (160 k-points, spin-polarised, light settings) on 4 vCPUs, summing to 64 s.", "Our DFT code, r²SCAN relaxation, 2 runs (14 atoms): 9 s (180 k-points, 6 steps) and 19 s (400 k-points, 4 steps) on 16 vCPUs.", "Our DFT code, r²SCAN single point with band energies (14 atoms, 216 k-points, bands at 106 k-points): 19 s on 16 vCPUs (Intel Xeon).", "Our DFT code, r²SCAN single point with density of states (14 atoms, 108 k-points, 864-point k-mesh for the density of states): 8 s on 16 vCPUs (Intel Xeon).", "Our DFT code, r²SCAN+SOC single point with density of states (14 atoms, 108 k-points, 864-point k-mesh for the density of states): 47 s on 16 vCPUs (Intel Xeon).", "Together these used 32 vCPU-minutes."]}}